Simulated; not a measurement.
{"series": "HfO2 with n Si on cation sites, in a cell of 32 formula units, with the dopants in quasi-random arrangement 3, stress-free", "what_changes": "the number n", "about": "These values are gathered from the members' own records, and the series may have further members that aren't given here. A pair of members is compared in the methods that have both. The methods disagree on it if two put it in opposite orders, each by more than any stated margin, and it's otherwise too close to tell if one is within that margin. Signs are counted likewise. A percentage is null where the mean size is within the margin. Agreement between methods doesn't show that they're right.", "quantities": [{"quantity": "the monoclinic (P2₁/c) phase's energy over the polar phase's, in meV per formula unit", "methods_and_checks": ["DFT, from structures that the learned potential PET-MAD proposed. Each semilocal functional has its own relaxations, and any other method is a single point on those of r²SCAN+rVV10. The nearest checks against measurements follow, for r²SCAN+rVV10. The tetragonal phase's energy over the monoclinic's at 0 K, against the heats of that change in hot HfO2 and ZrO2: 28% too high on 2 values (mark 30%); the change is 98% off. This missed our marks. Whether the dopants with which one lab found a high remanent polarisation (Y, La, Sr, Ba, Nd, Sm and Er) favour polar over monoclinic HfO2, at 6.25%, more than those with a low one (Al, Ga, In, Mg, Co and Ni): 42 of 42 pairs go the right way. This met our marks. The order within either group wasn't tested. Which way HfO2's phases move with more Y, Sr, Ba, Mg or Ce, against experiment: 5 of 6 go the right way. This met our marks. The wrong one is Mg's."], "members": [{"member": "n = 0 (Hf32O64)", "r²SCAN+rVV10": -44.2, "r²SCAN": -61.7, "PBEsol": -60.8, "LDA": -49.6, "HSE06": -69.3, "RPA@r²SCAN": -45.1}, {"member": "n = 2 (Hf30Si2O64)", "r²SCAN+rVV10": -28.6, "r²SCAN": -46.7, "PBEsol": -47.0, "LDA": -36.7, "HSE06": -56.1}, {"member": "n = 4 (Hf28Si4O64)", "note": "No value, as the polar phase relaxed to a structure nearer to the tetragonal phase."}], "agreement": {"margin": 2.0, "all methods": {"on_each_member's_sign": {"agree": 2, "disagree": 0}, "on_each_pair's_order": {"agree": 1, "disagree": 0}}, "r²SCAN against r²SCAN+rVV10": {"on_each_member's_sign": {"agree": 2, "disagree": 0}, "on_each_pair's_order": {"agree": 1, "disagree": 0}, "mean_difference": -17.8, "mean_absolute_difference_as_percent_of_the_mean_size": 48.9, "mean_absolute_difference_in_changes_between_members_as_percent_of_their_mean_size": 3.8}, "PBEsol against r²SCAN+rVV10": {"on_each_member's_sign": {"agree": 2, "disagree": 0}, "on_each_pair's_order": {"agree": 1, "disagree": 0}, "mean_difference": -17.5, "mean_absolute_difference_as_percent_of_the_mean_size": 48.1, "mean_absolute_difference_in_changes_between_members_as_percent_of_their_mean_size": 11.5}, "LDA against r²SCAN+rVV10": {"on_each_member's_sign": {"agree": 2, "disagree": 0}, "on_each_pair's_order": {"agree": 1, "disagree": 0}, "mean_difference": -6.75, "mean_absolute_difference_as_percent_of_the_mean_size": 18.5, "mean_absolute_difference_in_changes_between_members_as_percent_of_their_mean_size": 17.3}, "HSE06 against r²SCAN+rVV10": {"on_each_member's_sign": {"agree": 2, "disagree": 0}, "on_each_pair's_order": {"agree": 1, "disagree": 0}, "mean_difference": -26.3, "mean_absolute_difference_as_percent_of_the_mean_size": 72.3, "mean_absolute_difference_in_changes_between_members_as_percent_of_their_mean_size": 15.4}}}, {"quantity": "the tetragonal (P4₂/nmc) phase's energy over the polar phase's, in meV per formula unit", "methods_and_checks": ["DFT, from structures that the learned potential PET-MAD proposed. Each semilocal functional has its own relaxations, and any other method is a single point on those of r²SCAN+rVV10. The nearest checks against measurements follow, for r²SCAN+rVV10. The tetragonal phase's energy over the monoclinic's at 0 K, against the heats of that change in hot HfO2 and ZrO2: 28% too high on 2 values (mark 30%); the change is 98% off. This missed our marks. Whether the dopants with which one lab found a high remanent polarisation (Y, La, Sr, Ba, Nd, Sm and Er) favour polar over monoclinic HfO2, at 6.25%, more than those with a low one (Al, Ga, In, Mg, Co and Ni): 42 of 42 pairs go the right way. This met our marks. The order within either group wasn't tested. Which way HfO2's phases move with more Y, Sr, Ba, Mg or Ce, against experiment: 5 of 6 go the right way. This met our marks. The wrong one is Mg's."], "members": [{"member": "n = 0 (Hf32O64)", "r²SCAN+rVV10": 81.3, "r²SCAN": 82.7, "PBEsol": 75.3, "LDA": 68.3, "HSE06": 77.2, "RPA@r²SCAN": 74.4}, {"member": "n = 2 (Hf30Si2O64)", "note": "Its own record lists a doubt. The cell that is listed as tetragonal is so only on average. It has distorted with the cell's own period, and only 63% of the Hf and Zr that could have eight bonds keep them. An undistorted tetragonal phase would lie higher.", "r²SCAN+rVV10": -12.8, "r²SCAN": -14.8, "PBEsol": -7.6, "LDA": -10.0, "HSE06": -18.3}, {"member": "n = 4 (Hf28Si4O64)", "note": "No value, as the polar phase relaxed to a structure nearer to the tetragonal phase."}], "agreement": {"margin": 2.0, "all methods": {"on_each_member's_sign": {"agree": 2, "disagree": 0}, "on_each_pair's_order": {"agree": 1, "disagree": 0}}, "r²SCAN against r²SCAN+rVV10": {"on_each_member's_sign": {"agree": 2, "disagree": 0}, "on_each_pair's_order": {"agree": 1, "disagree": 0}, "mean_difference": -0.3, "mean_absolute_difference_as_percent_of_the_mean_size": 3.6, "mean_absolute_difference_in_changes_between_members_as_percent_of_their_mean_size": 3.6}, "PBEsol against r²SCAN+rVV10": {"on_each_member's_sign": {"agree": 2, "disagree": 0}, "on_each_pair's_order": {"agree": 1, "disagree": 0}, "mean_difference": -0.4, "mean_absolute_difference_as_percent_of_the_mean_size": 11.9, "mean_absolute_difference_in_changes_between_members_as_percent_of_their_mean_size": 11.9}, "LDA against r²SCAN+rVV10": {"on_each_member's_sign": {"agree": 2, "disagree": 0}, "on_each_pair's_order": {"agree": 1, "disagree": 0}, "mean_difference": -5.1, "mean_absolute_difference_as_percent_of_the_mean_size": 16.8, "mean_absolute_difference_in_changes_between_members_as_percent_of_their_mean_size": 16.8}, "HSE06 against r²SCAN+rVV10": {"on_each_member's_sign": {"agree": 2, "disagree": 0}, "on_each_pair's_order": {"agree": 1, "disagree": 0}, "mean_difference": -4.8, "mean_absolute_difference_as_percent_of_the_mean_size": 10.2, "mean_absolute_difference_in_changes_between_members_as_percent_of_their_mean_size": 1.5}}}, {"quantity": "the polar phase's gap, in eV", "methods_and_checks": ["DFT, from structures that the learned potential PET-MAD proposed. Each semilocal functional has its own relaxations, and any other method is a single point on those of r²SCAN+rVV10. The gap counts a defect's level. The nearest checks against measurements follow. The HSE06 gap, against a film of Hf0.5Zr0.5O2: 6% too high on 1 value (mark 10%). This met our marks."], "members": [{"member": "n = 0 (Hf32O64)", "r²SCAN+rVV10": 4.98, "r²SCAN": 4.98, "PBEsol": 4.38, "LDA": 4.37, "HSE06": 6.14, "G₀W₀@r²SCAN": 6.47}, {"member": "n = 2 (Hf30Si2O64)", "r²SCAN+rVV10": 4.8, "r²SCAN": 4.81, "PBEsol": 4.19, "LDA": 4.17, "HSE06": 5.97}, {"member": "n = 4 (Hf28Si4O64)", "note": "No value, as the polar phase relaxed to a structure nearer to the tetragonal phase."}], "agreement": {"margin": 0.03, "all methods": {"on_each_member's_sign": {"agree": 2, "disagree": 0}, "on_each_pair's_order": {"agree": 1, "disagree": 0}}, "r²SCAN against r²SCAN+rVV10": {"on_each_member's_sign": {"agree": 2, "disagree": 0}, "on_each_pair's_order": {"agree": 1, "disagree": 0}, "mean_difference": 0.005, "mean_absolute_difference_as_percent_of_the_mean_size": 0.1, "mean_absolute_difference_in_changes_between_members_as_percent_of_their_mean_size": 5.6}, "PBEsol against r²SCAN+rVV10": {"on_each_member's_sign": {"agree": 2, "disagree": 0}, "on_each_pair's_order": {"agree": 1, "disagree": 0}, "mean_difference": -0.605, "mean_absolute_difference_as_percent_of_the_mean_size": 12.4, "mean_absolute_difference_in_changes_between_members_as_percent_of_their_mean_size": 5.6}, "LDA against r²SCAN+rVV10": {"on_each_member's_sign": {"agree": 2, "disagree": 0}, "on_each_pair's_order": {"agree": 1, "disagree": 0}, "mean_difference": -0.62, "mean_absolute_difference_as_percent_of_the_mean_size": 12.7, "mean_absolute_difference_in_changes_between_members_as_percent_of_their_mean_size": 11.1}, "HSE06 against r²SCAN+rVV10": {"on_each_member's_sign": {"agree": 2, "disagree": 0}, "on_each_pair's_order": {"agree": 1, "disagree": 0}, "mean_difference": 1.16, "mean_absolute_difference_as_percent_of_the_mean_size": 23.8, "mean_absolute_difference_in_changes_between_members_as_percent_of_their_mean_size": 5.6}}}, {"quantity": "the barrier to uniform reversal by the tetragonal structure, in meV per formula unit", "methods_and_checks": ["DFT, from structures that the learned potential PET-MAD proposed. Each semilocal functional has its own relaxations, and any other method is a single point on those of r²SCAN+rVV10. A barrier is its top over the starting state, so it leaves out the larger climb from any lower structure on the way. Barriers have no measured values. The nearest checks against measurements follow, for r²SCAN+rVV10. The steepest slope of a uniform reversal's energy against its polarisation, on the route where it's least, against the coercive fields along c of (111) HfO2 films with Ce, Y or Zr: 7.7 times as large on 5 values (mark 50%). This missed our marks. Films switch by nuclei and moving walls."], "members": [{"member": "n = 0 (Hf32O64)", "r²SCAN+rVV10": 85.6, "r²SCAN": 84.6, "PBEsol": 79.8, "LDA": 78.9, "HSE06": 80.2, "RPA@r²SCAN": 83.9}, {"member": "n = 2 (Hf30Si2O64)", "r²SCAN+rVV10": 38.1, "r²SCAN": 32.5, "PBEsol": 35.9, "LDA": 40.8, "HSE06": 29.9}, {"member": "n = 4 (Hf28Si4O64)", "note": "No value, as the polar phase relaxed to a structure nearer to the tetragonal phase."}], "agreement": {"margin": 2.0, "all methods": {"on_each_member's_sign": {"agree": 2, "disagree": 0}, "on_each_pair's_order": {"agree": 1, "disagree": 0}}, "r²SCAN against r²SCAN+rVV10": {"on_each_member's_sign": {"agree": 2, "disagree": 0}, "on_each_pair's_order": {"agree": 1, "disagree": 0}, "mean_difference": -3.3, "mean_absolute_difference_as_percent_of_the_mean_size": 5.3, "mean_absolute_difference_in_changes_between_members_as_percent_of_their_mean_size": 9.7}, "PBEsol against r²SCAN+rVV10": {"on_each_member's_sign": {"agree": 2, "disagree": 0}, "on_each_pair's_order": {"agree": 1, "disagree": 0}, "mean_difference": -4.0, "mean_absolute_difference_as_percent_of_the_mean_size": 6.5, "mean_absolute_difference_in_changes_between_members_as_percent_of_their_mean_size": 7.6}, "LDA against r²SCAN+rVV10": {"on_each_member's_sign": {"agree": 2, "disagree": 0}, "on_each_pair's_order": {"agree": 1, "disagree": 0}, "mean_difference": -2.0, "mean_absolute_difference_as_percent_of_the_mean_size": 7.6, "mean_absolute_difference_in_changes_between_members_as_percent_of_their_mean_size": 19.8}, "HSE06 against r²SCAN+rVV10": {"on_each_member's_sign": {"agree": 2, "disagree": 0}, "on_each_pair's_order": {"agree": 1, "disagree": 0}, "mean_difference": -6.8, "mean_absolute_difference_as_percent_of_the_mean_size": 11.0, "mean_absolute_difference_in_changes_between_members_as_percent_of_their_mean_size": 5.9}}}, {"quantity": "the barrier to uniform reversal across the cation planes, in meV per formula unit", "methods_and_checks": ["DFT, from structures that the learned potential PET-MAD proposed. Each semilocal functional has its own relaxations, and any other method is a single point on those of r²SCAN+rVV10. A barrier is its top over the starting state, so it leaves out the larger climb from any lower structure on the way. Barriers have no measured values. The nearest checks against measurements follow, for r²SCAN+rVV10. The steepest slope of a uniform reversal's energy against its polarisation, on the route where it's least, against the coercive fields along c of (111) HfO2 films with Ce, Y or Zr: 7.7 times as large on 5 values (mark 50%). This missed our marks. Films switch by nuclei and moving walls."], "members": [{"member": "n = 0 (Hf32O64)", "r²SCAN+rVV10": 167.7, "r²SCAN": 182.0, "PBEsol": 170.5, "LDA": 166.2, "HSE06": 200.1, "RPA@r²SCAN": 180.2}, {"member": "n = 2 (Hf30Si2O64)", "r²SCAN+rVV10": 189.7, "r²SCAN": 206.9, "PBEsol": 182.6, "LDA": 174.2, "HSE06": 224.3}, {"member": "n = 4 (Hf28Si4O64)", "note": "No value, as the polar phase relaxed to a structure nearer to the tetragonal phase."}], "agreement": {"margin": 2.0, "all methods": {"on_each_member's_sign": {"agree": 2, "disagree": 0}, "on_each_pair's_order": {"agree": 1, "disagree": 0}}, "r²SCAN against r²SCAN+rVV10": {"on_each_member's_sign": {"agree": 2, "disagree": 0}, "on_each_pair's_order": {"agree": 1, "disagree": 0}, "mean_difference": 15.8, "mean_absolute_difference_as_percent_of_the_mean_size": 8.8, "mean_absolute_difference_in_changes_between_members_as_percent_of_their_mean_size": 13.2}, "PBEsol against r²SCAN+rVV10": {"on_each_member's_sign": {"agree": 2, "disagree": 0}, "on_each_pair's_order": {"agree": 1, "disagree": 0}, "mean_difference": -2.15, "mean_absolute_difference_as_percent_of_the_mean_size": 2.8, "mean_absolute_difference_in_changes_between_members_as_percent_of_their_mean_size": 45.0}, "LDA against r²SCAN+rVV10": {"on_each_member's_sign": {"agree": 2, "disagree": 0}, "on_each_pair's_order": {"agree": 1, "disagree": 0}, "mean_difference": -8.5, "mean_absolute_difference_as_percent_of_the_mean_size": 4.8, "mean_absolute_difference_in_changes_between_members_as_percent_of_their_mean_size": 63.6}, "HSE06 against r²SCAN+rVV10": {"on_each_member's_sign": {"agree": 2, "disagree": 0}, "on_each_pair's_order": {"agree": 1, "disagree": 0}, "mean_difference": 33.5, "mean_absolute_difference_as_percent_of_the_mean_size": 18.7, "mean_absolute_difference_in_changes_between_members_as_percent_of_their_mean_size": 10.0}}}, {"quantity": "the barrier on the lowest free path found, in meV per formula unit", "methods_and_checks": ["DFT, from structures that the learned potential PET-MAD proposed. Each semilocal functional has its own relaxations, and any other method is a single point on those of r²SCAN+rVV10. A barrier is its top over the starting state, so it leaves out the larger climb from any lower structure on the way. On a free path the rows of atoms needn't reverse in step, so its barrier depends on the cell's size. The main method is r²SCAN+rVV10. The other methods have only the saddle that is highest in the main one. Barriers have no measured values. The nearest checks against measurements follow, for r²SCAN+rVV10. The steepest slope of a uniform reversal's energy against its polarisation, on the route where it's least, against the coercive fields along c of (111) HfO2 films with Ce, Y or Zr: 7.7 times as large on 5 values (mark 50%). This missed our marks. Films switch by nuclei and moving walls."], "members": [{"member": "n = 0 (Hf32O64)", "r²SCAN+rVV10": 60.9, "r²SCAN": 65.4, "PBEsol": 60.0, "LDA": 59.7}, {"member": "n = 2 (Hf30Si2O64)", "note": "Its own record lists a doubt. On the free path HSE06 has only a point at the r²SCAN+rVV10 top, and is much lower there. Its own top may lie elsewhere on that path and be higher. The free path's top lies at 0.46 eV a cell in PET-MAD and 0.79 in r²SCAN+rVV10, where an atom has moved 0.29 Å from the path. So the search is a poor guide here, and it wasn't tested that this saddle still joins the two states.", "r²SCAN+rVV10": 24.7, "r²SCAN": 18.4, "PBEsol": 25.5, "LDA": 22.5, "HSE06": 14.8}, {"member": "n = 4 (Hf28Si4O64)", "note": "No value, as the polar phase relaxed to a structure nearer to the tetragonal phase."}]}, {"quantity": "the polarisation that reverses by the tetragonal structure, in μC/cm²", "methods_and_checks": ["DFT, from structures that the learned potential PET-MAD proposed. Each semilocal functional has its own relaxations, and any other method is a single point on those of r²SCAN+rVV10. The nearest checks against measurements follow, for r²SCAN+rVV10. The polarisation by the tetragonal route, against spontaneous ones inferred from Y-doped HfO2 films: 12% off on 3 values (mark 20%). This met our marks. That polarisation, against √3 times the remanent one of (111) HfO2 films with Ce, Y or Zr: 2.1 times as large on 5 values (mark 20%); the changes are 46% off; 2 of 2 go the right way. This missed our marks. A remanent value counts only the part of a film that is polar and switches."], "members": [{"member": "n = 0 (Hf32O64)", "r²SCAN+rVV10": 53.9, "r²SCAN": 52.2, "PBEsol": 54.4, "LDA": 56.9}, {"member": "n = 2 (Hf30Si2O64)", "r²SCAN+rVV10": 47.8, "r²SCAN": 45.9, "PBEsol": 48.0, "LDA": 50.3}, {"member": "n = 4 (Hf28Si4O64)", "note": "No value, as the polar phase relaxed to a structure nearer to the tetragonal phase."}], "agreement": {"margin": 0.3, "all methods": {"on_each_member's_sign": {"agree": 2, "disagree": 0}, "on_each_pair's_order": {"agree": 1, "disagree": 0}}, "r²SCAN against r²SCAN+rVV10": {"on_each_member's_sign": {"agree": 2, "disagree": 0}, "on_each_pair's_order": {"agree": 1, "disagree": 0}, "mean_difference": -1.8, "mean_absolute_difference_as_percent_of_the_mean_size": 3.5, "mean_absolute_difference_in_changes_between_members_as_percent_of_their_mean_size": 3.3}, "PBEsol against r²SCAN+rVV10": {"on_each_member's_sign": {"agree": 2, "disagree": 0}, "on_each_pair's_order": {"agree": 1, "disagree": 0}, "mean_difference": 0.35, "mean_absolute_difference_as_percent_of_the_mean_size": 0.7, "mean_absolute_difference_in_changes_between_members_as_percent_of_their_mean_size": 4.9}, "LDA against r²SCAN+rVV10": {"on_each_member's_sign": {"agree": 2, "disagree": 0}, "on_each_pair's_order": {"agree": 1, "disagree": 0}, "mean_difference": 2.75, "mean_absolute_difference_as_percent_of_the_mean_size": 5.4, "mean_absolute_difference_in_changes_between_members_as_percent_of_their_mean_size": 8.2}}}, {"quantity": "the polarisation that reverses across the cation planes, in μC/cm²", "methods_and_checks": ["DFT, from structures that the learned potential PET-MAD proposed. Each semilocal functional has its own relaxations, and any other method is a single point on those of r²SCAN+rVV10. The nearest checks against measurements follow, for r²SCAN+rVV10. The polarisation by the tetragonal route, against spontaneous ones inferred from Y-doped HfO2 films: 12% off on 3 values (mark 20%). This met our marks. That polarisation, against √3 times the remanent one of (111) HfO2 films with Ce, Y or Zr: 2.1 times as large on 5 values (mark 20%); the changes are 46% off; 2 of 2 go the right way. This missed our marks. A remanent value counts only the part of a film that is polar and switches."], "members": [{"member": "n = 0 (Hf32O64)", "r²SCAN+rVV10": 68.2, "r²SCAN": 69.3, "PBEsol": 67.7, "LDA": 67.4}, {"member": "n = 2 (Hf30Si2O64)", "r²SCAN+rVV10": 75.4, "r²SCAN": 76.7, "PBEsol": 75.2, "LDA": 75.1}, {"member": "n = 4 (Hf28Si4O64)", "note": "No value, as the polar phase relaxed to a structure nearer to the tetragonal phase."}], "agreement": {"margin": 0.3, "all methods": {"on_each_member's_sign": {"agree": 2, "disagree": 0}, "on_each_pair's_order": {"agree": 1, "disagree": 0}}, "r²SCAN against r²SCAN+rVV10": {"on_each_member's_sign": {"agree": 2, "disagree": 0}, "on_each_pair's_order": {"agree": 1, "disagree": 0}, "mean_difference": 1.2, "mean_absolute_difference_as_percent_of_the_mean_size": 1.7, "mean_absolute_difference_in_changes_between_members_as_percent_of_their_mean_size": 2.8}, "PBEsol against r²SCAN+rVV10": {"on_each_member's_sign": {"agree": 2, "disagree": 0}, "on_each_pair's_order": {"agree": 1, "disagree": 0}, "mean_difference": -0.35, "mean_absolute_difference_as_percent_of_the_mean_size": 0.5, "mean_absolute_difference_in_changes_between_members_as_percent_of_their_mean_size": 4.2}, "LDA against r²SCAN+rVV10": {"on_each_member's_sign": {"agree": 2, "disagree": 0}, "on_each_pair's_order": {"agree": 1, "disagree": 0}, "mean_difference": -0.55, "mean_absolute_difference_as_percent_of_the_mean_size": 0.8, "mean_absolute_difference_in_changes_between_members_as_percent_of_their_mean_size": 6.9}}}]}